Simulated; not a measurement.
{"formula": "Sc6Pt5Sn", "space_group": "P2/m", "property": "plasma frequency and Fermi velocity", "method": {"name": "r²SCAN", "program": "The DFT code and BoltzTraP2 26.3.1", "known_error": "In our tests on 28 metals, its plasma frequencies missed the measured ones by 13% in the median and were mostly too high, most of all in the magnets Fe and FeSn, at 1.7 and 2.6 times the measured."}, "notes": ["BoltzTraP2 interpolated the bands from 5330 irreducible k-points. The sums over the Fermi surface are at 300 K, without spin–orbit coupling. The plasma frequency is Drude's, unscreened. All electrons are taken to have one mean free path λ, which isn't calculated. Correlations that make electrons heavier are left out."], "values": {"plasma_frequency_eV": 4.14, "rms_fermi_velocity_1e5_m_per_s": 4.72, "resistivity_times_mean_free_path_1e-16_ohm_m2": 14.8, "lowest_plasma_frequency_eV": 3.51, "highest_plasma_frequency_eV": 5.07, "resistivity_times_mean_free_path_along_best_axis_1e-16_ohm_m2": 10.3, "resistivity_times_mean_free_path_along_worst_axis_1e-16_ohm_m2": 19.8}, "structure": {"cell": {"a": 4.701, "b": 6.584, "c": 7.507, "beta": 107.52}, "sites": [["Sc", "2i", 0, 0.2309, 0], ["Sc", "4o", 0.3231, 0.2488, 0.6534], ["Pt", "1d", 0.5, 0, 0], ["Pt", "2m", 0.1776, 0, 0.3426], ["Pt", "2n", 0.1543, 0.5, 0.2924], ["Sn", "1e", 0.5, 0.5, 0]], "relaxed_in": "r²SCAN", "starting_structure": "a calculated one from the Alexandria database"}, "ground_state": {"method": "r²SCAN", "program": "dft", "energy_above_hull_meV_per_atom": 57, "magnetic_order": "none"}, "notes_on_the_results": {"notes": ["The plasma frequency is 5.07 eV along b, 3.66 at 22° from [10−1] and 3.51 at 5° from [101], with a root mean square of 4.14. On their own k-mesh, these sums have 0.54 states per eV and atom at the Fermi level.", "The resistivity times λ is 10.3 × 10⁻¹⁶ Ω m² along b, 18.3 at 10° from a and 19.8 at 10° from the normal to the ab plane, with a harmonic mean of 14.8."]}, "run_times": {"this_property": ["r²SCAN single point with band energies, 14 runs (12 atoms, 192 k-points): from 12 s (bands at 108 k-points) to 50 s (bands at 1,066 k-points) on 16 vCPUs (AMD EPYC), summing to 8.0 min.", "BoltzTraP2, band interpolation and Boltzmann transport, 4 runs (12 atoms, 8 bands): from 5 s (108 irreducible k-points) to 25 s (1,860 irreducible k-points) on 4 vCPUs (AMD EPYC), summing to 43 s.", "BoltzTraP2, band interpolation and Boltzmann transport (12 atoms, 8 bands, 5,330 irreducible k-points): 3.0 min on 32 vCPUs (AMD EPYC).", "Together these used 3.8 vCPU-hours."]}}